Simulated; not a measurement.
{"formula": "NiRhF4", "space_group": "P-1", "property": "electric field gradients and quadrupole couplings", "method": {"name": "r²SCAN+U (U = 2.4 eV on Ni)", "program": "our DFT code", "known_error": "In our tests on 74 crystals, none a known magnet or with a U, 83 quadrupole couplings lay typically 10% from the measured ones, but small ones can be far off, and in four salts with nearly degenerate d orbitals Fe's Mössbauer splittings were mostly 1.6 to 3 times too large."}, "notes": ["The gradients are for atoms at rest. Vzz is the tensor's principal value of largest size. A coupling is the size of eQVzz/h, for the isotope's tabulated quadrupole moment Q (Stone, IAEA, INDC(NDS)-0833, 2021). A site's number counts its element's sites in the structure's order.", "The gradient at Ni is less sure than the known error says. In our repeats of gradients over 0.3 × 10²¹ V/m² that passed our other checks, our DFT code's and VASP's sizes differed by over a quarter at 17 of 48 sites of Ni and 12 of 44 of Ir, against 4% of all others.", "The gradients are those of the magnetic state, whose order, uneven filling of the orbitals or slight distortion can give a site a gradient or an asymmetry that the structure's symmetry forbids. Where it makes a site's atoms differ, the largest is given. An NQR line leaves out the hyperfine field of that order, which would split it.", "The remaining notes are on the crystal's structure and ground state.", "In our tests on five chlorides and bromides, the gap in r²SCAN with a U was up to 1.5 eV too narrow. We have tested no fluoride, whose gap may be several eV too narrow.", "r²SCAN+U can choose the wrong magnetic order, or give one to a crystal that really has none."], "caution": "Some of these results are doubtful; see the notes after them.", "values": {"sites": {"Ni": {"Vzz_1e21_V_per_m2": 1.62, "asymmetry": 0.17, "Vzz_axis": "towards a neighbouring F", "isotope": "61Ni", "quadrupole_coupling_size_MHz": 6.35, "highest_NQR_line_MHz": 3.19}, "Rh": {"Vzz_1e21_V_per_m2": -13.5, "asymmetry": 0.31}, "F1": {"Vzz_1e21_V_per_m2": -12.5, "asymmetry": 0.21}, "F2": {"Vzz_1e21_V_per_m2": -10.1, "asymmetry": 0.31}, "F3": {"Vzz_1e21_V_per_m2": 11.9, "asymmetry": 0.95}, "F4": {"Vzz_1e21_V_per_m2": 19.8, "asymmetry": 0.11}}}, "structure": {"cell": {"a": 4.379, "b": 5.163, "c": 6.696, "alpha": 75.42, "beta": 72.5, "gamma": 89.64}, "sites": [["Ni", "2i", 0.051, 0.3004, 0.3698], ["Rh", "2i", 0.3593, 0.1191, 0.865], ["F", "2i", 0.03, 0.8035, 0.8945], ["F", "2i", 0.1827, 0.376, 0.6098], ["F", "2i", 0.2941, 0.9647, 0.3862], ["F", "2i", 0.401, 0.5475, 0.1709]], "relaxed_in": "r²SCAN+U (U = 2.4 eV on Ni)", "starting_structure": "a calculated one from the Alexandria database"}, "ground_state": {"method": "r²SCAN+U", "program": "our DFT code", "energy_above_hull_meV_per_atom": 149, "magnetic_order": "antiferromagnetic", "kind_of_order_is_decided_in_this_method": false}, "notes_on_the_results": {"notes": ["By Löwdin's projections, Ni's d orbitals hold 8.19 electrons, and dxy + dx²−y² − (dxz + dyz)/2 − dz² is +0.01, with z along the axis of Vzz. These counts move charge from anions to cations, so they compare only between sites with like neighbours, and to about 0.03 electron. A positive imbalance makes Vzz more positive, but uneven p orbitals, which aren't counted, often outweigh it.", "Where the asymmetry is near 1, Vzz's sign and axis say little.", "The remaining notes are on the crystal's structure and ground state.", "The crystal's relaxation began in space group C2/c with 12 atoms in the primitive cell, and didn't keep that symmetry.", "Against the structure on which the magnetic orders were first compared, the lowest one's relaxation strains the crystal by up to 8.1% and shifts atoms by up to 0.37 Å."]}, "run_times": {"this_property": ["Our DFT code, r²SCAN+U single point with electric field gradients (24 atoms, 144 k-points, spin-polarised): 96 s on 16 vCPUs (AMD EPYC).", "Our DFT code, r²SCAN+U single point (24 atoms, 144 k-points, spin-polarised): 1.7 min on 16 vCPUs (AMD EPYC).", "Together these used 53 vCPU-minutes."]}}